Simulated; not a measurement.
{"material": "AgCd", "space_group": "Pm-3m (221)", "method": "Plane-wave PAW DFT in our DFT code, on a perfect, fully ordered crystal, which may really be disordered, or stable only at another pressure or temperature. The main method, r²SCAN, relaxed it at 0 K within its space group, and searched its primitive cell for a lower electronic or magnetic state. Its Fermi surface is in r²SCAN, PBEsol, LAK (the meta-GGA of Lebeda, Aschebrock and Kümmel), HSE06 and r²SCAN with spin–orbit coupling, all from that structure and any moments, with no further search. Spin–orbit coupling is left out unless it's named. The interpolated bands were cut into sheets at a row of energies, for a thermal mean at 295 K, and Chambers's formula was summed over the electrons' semiclassical orbits on them, without magnetic breakdown. Except in any section on phonons, the scattering isn't calculated. Every state is assumed to have either the same mean free path λ or the same relaxation time, whose size then cancels from the weak-field Hall coefficient.", "definitions": "The Hall tensor R is that of E = (R B) × J, and is negative for electrons. Its mean is a third of its trace. The Hall density is 1/|eR|, from that mean, and counts the carriers only for a single round pocket. ρλ is the resistivity times an equal path, and its mean is that of the mean conductivity. The Hall mobility is the size of the mean R over the mean resistivity, so in an anisotropic metal it mixes directions. It's left out where the anisotropy is extreme, or puts it above the mobility for every choice of axes. The ballistic conductance is per area of the named plane. x lies along a, y in the plane of a and b, and z at right angles to both.", "tests": "Our tests, as shares of a Hall tensor's largest component (or of 0.5e-10 m³/C, if that is more), for assumed scattering: in the main method, finer meshes and sheets moved about 4,000 metals' tensors at 0 K by a median 0.3%, about one in 100 by over 10%, and the worst by 56%. Our own sum over the triangles stands in for the orbits where the usual sheets failed, where ρλ differs over tenfold between directions, or where the tensors at 0 and 295 K lie very far apart. In PBEsol, VASP with BoltzTraP2 repeated 131 cells of up to 8 atoms within a median 2.5% for equal paths and 5% for equal times, though a tenth were over about 20% off, and the worst 73%. The finer settings moved the mean transverse magnetoresistance at 100 T nm by a median 0.3% of itself and up to 20%, where it's over 0.001%. HSE06's k-mesh is twice as coarse as the others', and neither it nor the phonons' meshes were tested.", "lab_check": "Our Hall coefficients missed their lab check, which was fixed beforehand for equal paths. In 15 nonmagnetic compounds at room temperature, two of them silicides and none an aluminide, the main method's differed from the measured ones by a median 59%, with one sign wrong, and 5 of 14 elements' signs were wrong too. For equal times the compounds' differed by 57%, with no sign wrong. With the phonons' own scattering they differed by 39%, with no sign wrong, in the 14 that gave a value. Most of the measurements are of films or were read off figures, and three doubtful ones were left out. Other studies of three of our worst misses, which we looked for only afterwards, differ from those used by up to tenfold and lie nearer to ours, so these figures may overstate our errors up to twofold.", "series": ["Crystals in Pm-3m with 1 Cd and 1 X in the primitive cell: Hall coefficients", "Crystals in Pm-3m with 1 Ag and 1 X in the primitive cell: Hall coefficients"], "doubts": ["Some of these results are doubtful; see the notes after them."], "with_the_phonons'_scattering": {"method": "The linearised Boltzmann equation was solved at 295 K, at each functional's own 0 K lattice and without spin–orbit coupling, with harmonic phonons and their couplings from density-functional perturbation theory. It leaves out thermal expansion, anharmonicity, defects and all other scattering. The mean free path is ρλ over the resistivity, averaged over three axes.", "no_result": {"r²SCAN": "Its harmonic phonons have imaginary modes, of up to 1.6i meV, beside which the scattering has no converged value.", "PBEsol": "Its harmonic phonons have imaginary modes, of up to 2.1i meV, beside which the scattering has no converged value.", "RPBE": "Its harmonic phonons have imaginary modes, of up to 2.2i meV, beside which the scattering has no converged value."}}, "Hall_coefficient_at_295_K_for_assumed_scattering_1e-10_m3_C": {"r²SCAN": {"equal_mean_free_paths": 0.521, "equal_relaxation_times": -0.081}, "PBEsol": {"equal_mean_free_paths": 0.514, "equal_relaxation_times": -0.074}, "LAK": {"equal_mean_free_paths": 0.541, "equal_relaxation_times": -0.069}, "HSE06": {"equal_mean_free_paths": 0.558, "equal_relaxation_times": -0.045}, "r²SCAN with spin–orbit coupling": {"equal_mean_free_paths": 0.525, "equal_relaxation_times": -0.074}}, "its_mean_for_equal_paths": {"sign": "All 5 methods with a value have it positive, though they share that assumption.", "range_across_methods_1e-10_m3_C": 0.044, "as_percent_of_their_mean_size": 8.3, "equal_times_give_the_opposite_sign_in": ["r²SCAN", "PBEsol", "LAK", "r²SCAN with spin–orbit coupling"]}, "from_that_mean": {"HSE06": {"sign": "as of holes", "Hall_density_1e22_per_cm3": 11.2, "Hall_density_per_atom": 2.09, "Hall_mobility_for_each_nm_of_path_cm2_V_s": 0.609}}, "by_band_in_r²SCAN_for_equal_paths": {"about": "The bands near the Fermi level, upwards in energy, but for those with next to no part. Two that a screw axis sticks together on a face of the zone count as one.", "bands": [{"percent_of_the_conductivity": 14.4, "part_of_the_mean_Hall_coefficient_1e-10_m3_C": 0.483}, {"percent_of_the_conductivity": 85.6, "part_of_the_mean_Hall_coefficient_1e-10_m3_C": 0.038}]}, "magnetoresistance": {"about": "The rise of the resistivity in a field, in % and to no finer than 0.001, for equal paths. It depends only on the field times the path. A mean is over fields and currents along x, y and z. These values have no lab check.", "transverse_mean": {"r²SCAN": {"100 T nm": 0.75, "1000 T nm": 18.0}, "PBEsol": {"100 T nm": 0.76, "1000 T nm": 18.0}, "LAK": {"100 T nm": 0.72, "1000 T nm": 18.0}, "HSE06": {"100 T nm": 0.71, "1000 T nm": 17.0}, "r²SCAN with spin–orbit coupling": {"100 T nm": 0.76, "1000 T nm": 18.0}}, "longitudinal_mean": {"r²SCAN": {"100 T nm": 0.19, "1000 T nm": 6.7}, "PBEsol": {"100 T nm": 0.18, "1000 T nm": 6.6}, "LAK": {"100 T nm": 0.18, "1000 T nm": 6.7}, "HSE06": {"100 T nm": 0.18, "1000 T nm": 6.7}, "r²SCAN with spin–orbit coupling": {"100 T nm": 0.18, "1000 T nm": 6.7}}}, "Fermi_surface": {"r²SCAN": {"rho_lambda_1e-16_ohm_m2": 9.08, "mean_speed_1e5_m_s": 16.0, "ballistic_conductance_1e15_S_m2": {"(001)": 0.829, "(110)": 0.805, "(111)": 0.855}}, "PBEsol": {"rho_lambda_1e-16_ohm_m2": 9.06, "mean_speed_1e5_m_s": 15.3, "ballistic_conductance_1e15_S_m2": {"(001)": 0.833, "(110)": 0.807, "(111)": 0.855}}, "LAK": {"rho_lambda_1e-16_ohm_m2": 9.13, "mean_speed_1e5_m_s": 16.0, "ballistic_conductance_1e15_S_m2": {"(001)": 0.821, "(110)": 0.8, "(111)": 0.851}}, "HSE06": {"rho_lambda_1e-16_ohm_m2": 9.16, "mean_speed_1e5_m_s": 17.4, "ballistic_conductance_1e15_S_m2": {"(001)": 0.819, "(110)": 0.797, "(111)": 0.848}}, "r²SCAN with spin–orbit coupling": {"rho_lambda_1e-16_ohm_m2": 9.08, "mean_speed_1e5_m_s": 16.0, "ballistic_conductance_1e15_S_m2": {"(001)": 0.829, "(110)": 0.804, "(111)": 0.854}}}, "at_0_K": {"Hall_coefficient_1e-10_m3_C": {"r²SCAN": {"equal_mean_free_paths": 0.521, "equal_relaxation_times": -0.081}}, "largest_change_of_a_component_with_finer_meshes_and_sheets_in_r²SCAN": {"equal_mean_free_paths": {"1e-10_m3_C": 0.0, "percent_of_the_largest_component": 0.1}, "equal_relaxation_times": {"1e-10_m3_C": 0.0, "percent_of_the_largest_component": 0.4}}}, "copper_calculated_likewise": {"Hall_coefficient_at_295_K_1e-10_m3_C": {"with_the_phonons'_scattering": {"r²SCAN": -0.399, "PBEsol": -0.389, "RPBE": -0.477}, "equal_mean_free_paths": {"r²SCAN": -0.357, "PBEsol": -0.358, "LAK": -0.35, "HSE06": -0.375}, "equal_relaxation_times": {"r²SCAN": -0.452, "PBEsol": -0.453, "LAK": -0.444, "HSE06": -0.472}}, "transverse_magnetoresistance_at_100_T_nm_percent": {"r²SCAN": 0.027, "PBEsol": 0.027, "LAK": 0.027, "HSE06": 0.028}}, "structure_in_r²SCAN": {"conventional_cell": {"lengths_A": [3.3454, 3.3454, 3.3454], "angles_deg": [90.0, 90.0, 90.0]}, "primitive_vectors_A": [[3.3454, 0.0, 0.0], [0.0, 3.3454, 0.0], [0.0, 0.0, 3.3454]], "fractional_sites": [["Ag", 0.0, 0.0, 0.0], ["Cd", 0.5, 0.5, 0.5]]}, "notes_on_the_results": {"doubts": ["Its lattice has imaginary harmonic phonons at 295 K in r²SCAN, PBEsol and RPBE, of up to 2.2i meV. Whether the real crystal keeps this structure wasn't calculated.", "The mean Hall coefficient's sign depends on the scattering: r²SCAN's for equal paths is the opposite of that for equal times, and so may be wrong."]}, "run_times": ["r²SCAN relaxation of the crystal, with a search for lower electronic states, in our DFT code (2 atoms): 18 s on 32 vCPUs (Intel Xeon).", "r²SCAN Fermi sheets at 295 K, with their orbits in a magnetic field, in our DFT code (2 atoms): 45 s on 16 vCPUs (AMD EPYC).", "r²SCAN Fermi sheets at 0 K, with their orbits in a magnetic field, in our DFT code, 2 runs (2 atoms): 7 to 13 s each on 16 vCPUs (AMD EPYC).", "PBEsol Fermi sheets at 295 K, with their orbits in a magnetic field, in our DFT code (2 atoms): 46 s on 16 vCPUs (AMD EPYC).", "LAK Fermi sheets at 295 K, with their orbits in a magnetic field, in our DFT code (2 atoms): 62 s on 16 vCPUs (Intel Xeon).", "HSE06 Fermi sheets at 295 K, with their orbits in a magnetic field, in our DFT code (2 atoms): 70 s on 16 vCPUs (AMD EPYC 9755).", "r²SCAN with spin–orbit coupling Fermi sheets at 295 K, with their orbits in a magnetic field, in our DFT code (2 atoms): 56 s on 16 vCPUs (AMD EPYC).", "r²SCAN phonons and their Hall coefficient, in our DFT code (2 atoms): 149 s on 32 vCPUs (AMD EPYC).", "PBEsol relaxation of the crystal, with a search for lower electronic states, in our DFT code (2 atoms): 11 s on 32 vCPUs (AMD EPYC).", "PBEsol phonons and their Hall coefficient, in our DFT code (2 atoms): 392 s on 32 vCPUs (Intel Xeon).", "RPBE relaxation of the crystal, with a search for lower electronic states, in our DFT code (2 atoms): 13 s on 32 vCPUs (AMD EPYC 9755).", "RPBE phonons and their Hall coefficient, in our DFT code (2 atoms): 300 s on 32 vCPUs (AMD EPYC 9755)."]}